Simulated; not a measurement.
{"formula": "Mg2Al4Si5O18", "space_group": "Cccm", "property": "point defect", "of": {"defect": "Be on Al's site", "site": ["Al", "8k", 0.25, 0.25, 0.25]}, "method": {"name": "r²SCAN supercell at one k-point, searched from several starting structures in PBEsol, corrected for its size, and set against HSE06's band edges", "program": "VASP 6.6.1, with our DFT code for the band edges and the permittivity, and pydefect 0.10.1 for the correction", "known_error": "Twenty-four acceptors' levels were 0.26 eV from measured ones on average, and mostly too deep, and localised holes were up to 0.8 eV too deep; formation energies were 0.5 eV off for Schottky and Frenkel pairs, nearly all in halides, and a like calculation of neutral oxygen vacancies was 0.8 eV off."}, "notes": ["The remaining notes are on the crystal's structure and ground state.", "The gap in r²SCAN is typically 20 to 30% too narrow, by our tests."], "caution": "Some of these results are doubtful; see the notes after them.", "structure": {"cell": {"a": 9.721, "b": 17.09, "c": 9.37}, "sites": [["Mg", "8h", 0, 0.1624, 0.25], ["Al", "8k", 0.25, 0.25, 0.25], ["Al", "8l", 0.1916, 0.0508, 0], ["Si", "4a", 0, 0, 0.25], ["Si", "8l", 0.0781, 0.3071, 0], ["Si", "8l", 0.2381, 0.6355, 0], ["O", "8l", 0.0797, 0.6648, 0], ["O", "8l", 0.1851, 0.3774, 0], ["O", "8l", 0.2499, 0.5435, 0], ["O", "16m", 0.0836, 0.0625, 0.1511], ["O", "16m", 0.1028, 0.2524, 0.1413], ["O", "16m", 0.189, 0.1737, 0.3584]], "relaxed_in": "r²SCAN", "starting_structure": "a calculated one from the Materials Project"}, "values": {"host_band_gap_eV": 6.72, "stable_charges": [0, -1], "further_charges_may_be_stable": true, "transition_levels": [{"charges": "0/-1", "above_valence_band_eV": 2.25, "below_conduction_band_eV": 4.47, "kind": "hole localised at the defect"}], "formation_energy_with_fermi_level_at_valence_band_top_eV": {"0": 1.44, "-1": 3.69}, "formation_energy_with_fermi_level_in_mid_gap_eV": 0.33, "growth_for_these_energies": {"favours_the_defect": "most", "chemical_potentials_from_elements_at_0_K_eV": {"Be": -4.95, "Al": -6.64}, "in_equilibrium_with": ["O₂ gas at 1000 K and 1 bar", "solid MgSiO₃ from the Materials Project", "solid BeAl₂O₄ from the Materials Project", "solid Be₃Al₂Si₆O₁₈ from the Materials Project"]}, "unpaired_electrons": {"0": 1, "-1": 0}, "capture_of_a_carrier": {"charge_before": 0, "captures": "electron", "zero_phonon_line_eV": 4.47, "relaxation_energy_eV": 1.47, "mean_phonon_energy_meV": 89, "huang_rhys_factor": 16.5, "classical_barrier_to_nonradiative_capture_eV": 1.53, "emission_peak_if_radiative_eV": 3.0, "emission_width_at_300_K_eV": 0.88}}, "ground_state": {"method": "r²SCAN", "program": "our DFT code", "energy_above_hull_meV_per_atom": 0, "magnetic_order": "none"}, "notes_on_the_results": {"notes": ["Charges from +1 to −1 were calculated, in a supercell of 116 atoms whose images lie 9.7 Å apart. There, at one mean-value k-point, away from Γ, VASP relaxed eight defect structures with PBEsol, and then, with r²SCAN, the best at each charge that the defect held. A relaxation stops, often at its first step in the second functional, once it is predicted to gain under 4 meV more in the first or 8 meV in the second, and that gain is counted. One that runs out of steps may have up to 50 meV left. The size correction (after Kumagai and Oba) uses a static permittivity of 4.4 to 5.0 by axis. Of two sites it is on the one that is lowest at a charge of −1, by 0.79 eV in PBEsol. Its other charges were started only there, and on another site its levels may differ.", "Aligned by the mean electrostatic potential, HSE06's valence-band top lies 0.87 eV below r²SCAN's, and its conduction-band bottom 0.23 eV above r²SCAN's, whose gap is 5.63 eV with the supercell's settings. Unless it is said below, a deep level stays put while those edges move, so its depth changes by that edge's shift.", "At the level (0/−1) the hole is localised on a single O (one with 1 Be, 1 Mg and 1 Si neighbours). Its energy is taken from the orbital that it empties, in the distorted cell with that orbital filled, since r²SCAN would spread it out, and moves with the valence-band top from r²SCAN to HSE06. It isn't known whether the defect can turn positive, since no starting structure put a second hole into the first one's distortion.", "At a charge of −1, it has 4 O at 1.64 Å, where Al had 4 O at 1.76 Å. At a charge of 0 the defect has the localised hole. 77% of its orbital is on one O, with 9% on another O nearby. The first O's bond to Si, of 1.61 Å, lengthens by 0.09 Å, its bond to Be, of 1.64 Å, lengthens by 0.20 Å, and its bond to Mg, of 2.04 Å, lengthens by 0.18 Å.", "At a charge of 0 the defect can capture an electron from the conduction-band bottom, which frees 4.47 eV. The atoms then move, by 1.8 amu^½ Å in mass-weighted distance, and give 1.47 eV to phonons, so the emission peaks at 3.00 eV. Of that relaxation, 0.26 eV is the correction for the cell's size, mostly for the ions' polarisation beyond it. The motion and its forces are only those within the cell. By the forces that set off that motion, the phonons' mean energy is 89 meV, and so the Huang–Rhys factor is 17. That makes the band 0.85 eV wide at half its height in the cold, and 0.88 eV at 300 K. The two states' parabolas cross 1.5 eV up, which is the classical barrier to capture without light. Any error in HSE06's gap passes into these energies. Stiff modes rule the phonons' mean energy, so the Huang–Rhys factor is a lower bound. In our tests in GaN, this method's emission peaks were 0.15 to 0.9 eV too low.", "These further numbers aren't settled. A state at a charge of +1 isn't counted, since this method can't put a further, loosely held hole on the same footing as the trapped first one. If it is counted, then by r²SCAN's own states, at +1, 0 and −1, without the trapped one, (+1/0) lies 0.59 eV above the valence-band top.", "By this method a hole also traps itself in the perfect crystal, by 0.89 eV, so no more than the rest of its depth binds it to the defect.", "O₂ is taken as no richer than at 1000 K and 1 bar, and all else is at 0 K. With the Fermi level less than 3.03 eV below the conduction-band bottom its energy is below zero, so it would form until it had pushed the Fermi level back.", "Only the nearest neighbours are listed, so longer bonds may be left out. HSE06 often makes so wide a gap too narrow, by a few tenths of an eV or, in the widest, by over 2 eV, so levels may lie further from one edge or both than is given, and one just inside the true gap may be missed. The edges' error also passes into the formation energies of charged states, and of those with a shallow or localised carrier.", "The remaining notes are on the crystal's structure and ground state.", "Learned potentials relaxed some other structures of this formula and put them higher, and DFT didn't calculate them, so one may still be lower."]}, "run_times": {"this_property": ["Our DFT code, r²SCAN single point (58 atoms, 16 k-points): 33 s on 4 vCPUs (AMD EPYC).", "Our DFT code, HSE06 single point with band energies (58 atoms, 8 k-points, bands at 1 k-point): 2.2 min on 32 vCPUs (AMD EPYC).", "Our DFT code, r²SCAN single point with band energies (58 atoms, 3×3×3 k-mesh, bands at 4 k-points): 15 s on 16 vCPUs (AMD EPYC).", "Our DFT code, r²SCAN DFPT Γ-point phonons, permittivity and Born charges with their ground state (58 atoms, 16 k-points, further k-points of its own for the field's response): 4.8 min on 16 vCPUs (AMD EPYC).", "pydefect, finite-size charge corrections, 15 runs: 2 to 6 s each on 4 vCPUs, summing to 44 s.", "Its runs, timed or not, include those on the perfect crystal, and any on an element, but not those behind its hull of competing phases."]}}